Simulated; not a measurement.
{"formula": "Sr3AlP3", "space_group": "Cmce", "property": "refractive index and optical absorption", "method": {"name": "r²SCAN+rVV10 by independent particles, moved to HSE06's gap, without excitons, local fields, phonons or spin–orbit coupling", "program": "dft", "known_error": "In our tests on 54 crystals with direct gaps over 1.2 eV, it missed the refractive index measured below the gap by 3% on average, while Abbe numbers were about a quarter too high, and absorption near the edge was often only half the measured."}, "notes": ["The onsets share the error of HSE06's gap. In our tests on 150 semiconductors to which it gave 1 to 4 eV, HSE06 missed the measured gap by 0.3 eV on average, and was up to about 1 eV too narrow in ionic ones.", "The remaining notes are on the crystal's structure and ground state.", "The gap in r²SCAN+rVV10 is typically 20 to 30% too narrow, by our tests."], "caution": "Some of these results are doubtful; see the notes after them.", "structure": {"cell": {"a": 18.642, "b": 6.435, "c": 12.372}, "sites": [["Sr", "8f", 0, 0.1688, 0.1529], ["Sr", "16g", 0.1772, 0.1848, 0.8684], ["Al", "8d", 0.4159, 0, 0], ["P", "8f", 0, 0.2075, 0.4003], ["P", "16g", 0.1576, 0.2004, 0.6189]], "relaxed_in": "r²SCAN+rVV10", "starting_structure": "a calculated one from the Alexandria database"}, "values": {"refractive_index_at_long_wavelengths": 2.69, "electronic_permittivity": 7.21, "refractive_index_at_589_nm": 3.18, "refractive_index_at_589_nm_by_polarisation": {"along a": 3.3, "along b": 3.07, "along c": 3.19}, "birefringence_at_long_wavelengths": 0.077, "birefringence_at_589_nm": 0.232, "abbe_number": null, "onset_of_direct_absorption_at_1_per_μm_eV": 2.03, "onset_above_band_gap_eV": 0.23, "onset_of_direct_absorption_at_10_per_μm_eV": 2.51, "direct_absorption_at_589_nm_per_μm": 1.7, "efficiency_of_an_ideal_solar_cell_0.5_μm_thick_by_direct_absorption_percent": 19.6}, "ground_state": {"method": "r²SCAN+rVV10", "program": "dft", "energy_above_hull_meV_per_atom": 0, "magnetic_order": "none"}, "notes_on_the_results": {"notes": ["Every transition is moved up by 0.40 eV, which makes the least direct gap 1.79 eV, as in HSE06. That is also its band gap.", "The transition across r²SCAN+rVV10's least direct gap, at Γ, is forbidden or nearly so: its Kane energy 2|p|²/m is under 0.01 eV. The first transition at that point whose mean Kane energy is 1 eV or more lies 0.75 eV higher.", "Some polarisation reaches 1 per μm at 1.98 eV, and at 2.13 eV all of them do, a spread of 0.14 eV. By axis, it is first reached at 2.13 eV along a, 2.10 eV along b and 1.98 eV along c.", "Up to 9 eV, the mean ε₂, smoothed, has a peak of 9.8 at 4.1 eV.", "Light of 589 nm lies above the direct gap, so the index there is the real part of a complex one, which we haven't tested and which can change fast with the wavelength. The mean index rises by 0.3137 from 656 to 486 nm, for an Abbe number of 7.0, which doesn't count, since the crystal absorbs at or near those wavelengths.", "Sunlight (AM1.5G) offers 19.8 mA/cm² above the band gap of 1.79 eV, of which a film 500 nm thick on a mirror, with no reflection at its front, absorbs 14.3. With only the radiative loss of a perfect absorber with that gap, a film's efficiency would be 19.6%.", "The remaining notes are on the crystal's structure and ground state.", "Learned potentials relaxed some other structures of this formula and put them higher, and DFT didn't calculate them, so one may still be lower."]}, "run_times": {"this_property": ["HSE06 single point with band energies (28 atoms, 12 k-points, bands at 3 k-points): 30 s on 32 vCPUs (AMD EPYC).", "r²SCAN+rVV10 single point with independent-particle optics, 2 runs (28 atoms, 45 k-points): 31 s (1 k-point for the optics, 103 empty bands) and 7.2 min (193 empty bands) on 16 vCPUs (AMD EPYC).", "Together these used 2.3 vCPU-hours."]}}